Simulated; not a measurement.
{"formula": "CeTcIrSi2", "space_group": "I-4m2", "property": "Mössbauer parameters", "of": {"nucleus": "193Ir"}, "method": {"name": "r²SCAN", "program": "dft", "known_error": "These runs use the DFT code's usual PAW data, as the ground state did."}, "notes": ["The hyperfine field rests on the calculated magnetic order, leaves out its orbital and dipolar parts, which can be as large, and isn't given as a value. It has hardly been tested at this nucleus, and may be several times off.", "Spin–orbit coupling is left out, which can move the gradients at and beside Ce and Ir. In our tests it moved some heavy elements' by next to nothing, and Bi's in Bi₂Se₃ by over half.", "The gradients are those of the magnetic state, whose order, uneven filling of the orbitals or slight distortion can give a site a gradient or an asymmetry that the structure's symmetry forbids.", "The remaining notes are on the crystal's structure and ground state.", "r²SCAN leaves the 4f electron of trivalent Ce at the Fermi level, which can make an insulator a metal. A partly filled 4f shell has several states in r²SCAN, and a calculation can end in one that is up to 0.1 eV per atom above the lowest.", "r²SCAN can give a metal moments that are too large, or that the real one lacks, and can choose the wrong order."], "structure": {"cell": {"a": 4.223, "c": 9.752}, "sites": [["Ce", "2a", 0, 0, 0], ["Tc", "2c", 0, 0.5, 0.25], ["Ir", "2d", 0, 0.5, 0.75], ["Si", "4e", 0, 0, 0.3672]], "relaxed_in": "r²SCAN", "starting_structure": "a calculated one from the Alexandria database"}, "values": {"sites": {"Ir": {"isomer_shift_mm_per_s": 0.2, "quadrupole_splitting_mm_per_s": 2.56, "Vzz_1e21_V_per_m2": 16.6, "asymmetry": 0, "Vzz_axis": "along c", "contact_hyperfine_field_T": null}}}, "ground_state": {"method": "r²SCAN", "program": "dft", "energy_above_hull_meV_per_atom": 0, "magnetic_order": "ferromagnetic"}, "notes_on_the_results": {"notes": ["The parameters are for atoms at rest. Velocities are for the γ ray of 73 keV. The splitting has the sign of eQVzz, for the ground level's tabulated quadrupole moment Q of +751 mb (Stone, IAEA, INDC(NDS)-0833, 2021).", "At Ir the calculation gives a contact hyperfine field of −1.3 T, counted as positive along the crystal's net spin moment.", "By Löwdin's projections in the DFT code, Ir's d orbitals hold 8.06 electrons, and dxy + dx²−y² − (dxz + dyz)/2 − dz² is −0.12, with z along the axis of Vzz. These counts move charge from anions to cations, so they compare only between sites with like neighbours, and to about 0.03 electron. A positive imbalance makes Vzz more positive, but uneven p orbitals, which aren't counted, often outweigh it.", "The isomer shift is against Ir metal, from the density at the nucleus by a straight line that is fitted to the measured shifts of 7 sites. So few sites make the known error itself unsure, and five of them are complex ions, which we calculated in salts of our own choice."]}, "run_times": {"this_property": ["r²SCAN single point with electric field gradients (5 atoms, 4,800 k-points, spin-polarised): 2.6 min on 4 vCPUs (Intel Xeon).", "r²SCAN single point with electric field gradients on a coarser k-mesh as a check (5 atoms, 2,025 k-points, spin-polarised): 2.6 min on 4 vCPUs (Intel Xeon).", "r²SCAN single point (5 atoms, 1,152 k-points, spin-polarised): 2.4 min on 4 vCPUs (Intel Xeon).", "Together these used 30 vCPU-minutes."]}}